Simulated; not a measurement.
{"property": "how strain changes a point defect's energies", "host": "fcc Ir", "formula": "Ir", "defect": "Co on a site of Ir", "symbol": "Co_Ir", "method": "Plane-wave PAW DFT, in a supercell of 108 sites with 6×6×6 k-points, Methfessel–Paxton smearing of 0.2 eV and the defect's own symmetry, at 0 K and without vibrations, dispersion or spin–orbit coupling. It started on that site and was rattled and relaxed, and no other site was searched. PBEsol relaxed the atoms to 0.005 eV/Å without strain, and to 0.01 at each strain of the series. r²SCAN and RPBE each moved the atoms again, without strain. Each method has its own lattice and elastic constants, and its cutoff's middle is 390 eV in PBEsol, 570 eV in r²SCAN and 390 eV in RPBE. Each relaxed cell was searched for lower electronic states of that symmetry. A strained one starts from the unstrained structure and magnetic order, so another form may come lower under strain. Dipoles come from the stress less the perfect supercell's, averaged over the defect's own symmetry.", "known_error": "On about 4×4×4 k-points the main method (PBEsol, or RPBE in Fe, Co and Ni) missed 63 measured volumes of solutes and vacancies in elemental metals by just over 25% of their mean size on average, with every clear sign right, which narrowly fails a mark that was set beforehand. It was worst in iron and for both vacancies that were checked, whose contractions came out about twice the measured ones. No compound was checked. The series' departures from straight lines depend on the k-mesh, and are unsure.", "definitions": "Strain and stress are positive in tension. The conventional cell's a lies along x and its b in the plane of x and y, and tensors are listed as xx, yy, zz, yz, xz and xy. The elastic dipole is minus the formation energy's slope in the strain, with the atoms' chemical potentials fixed. The relaxation volume is that energy's slope in the pressure, where 1 Å³ is 6.24 meV/GPa. It's the crystal's change of volume at a fixed number of sites. An atom's listed neighbours are only its nearest, and may leave out bonds that are over about a tenth longer. Under biaxial strain the crystal is a film on the named plane with a free face, and under uniaxial stress a bar along the named direction with free sides, both by linear elasticity.", "notes": ["At a biaxial strain of -2% in PBEsol, the defect may have changed its form, as its spin moved.", "At a biaxial strain of +2% in PBEsol, the defect may have changed its form, as its spin moved."], "host_crystal": {"space_group": "Fm-3m", "a_b_c_Å": {"PBEsol": [3.83, 3.83, 3.83], "r²SCAN": [3.845, 3.845, 3.845], "RPBE": [3.886, 3.886, 3.886]}, "volume_per_atom_Å3": {"PBEsol": 14.05, "r²SCAN": 14.21, "RPBE": 14.67}, "bulk_modulus_GPa": {"PBEsol": 387, "r²SCAN": 378, "RPBE": 332}, "elastic_constants_in_PBEsol_GPa": {"C11": 649, "C12": 257, "C44": 286}}, "structure_in_PBEsol": {"point_group_within_0.04_Å": "m-3m", "in_words": "One Co has 12 Ir at 2.69 Å, and lies on a site of Ir, which in the perfect crystal has 12 neighbours at a mean 2.71 Å. The largest moments, in μB, are 1.02 on Co.", "nearest_atoms_Å": ["Co 0.00 0.00 0.00", "Ir 1.90 1.90 0.00", "Ir 1.90 0.00 1.90", "Ir 1.90 0.00 -1.90", "Ir -1.90 1.90 0.00", "Ir -1.90 -1.90 0.00", "Ir 0.00 -1.90 -1.90", "Ir -1.90 0.00 1.90", "Ir 0.00 1.90 1.90", "Ir 0.00 -1.90 1.90", "Ir 1.90 -1.90 0.00", "Ir -1.90 0.00 -1.90", "Ir 0.00 1.90 -1.90"]}, "change_in_the_cell's_moment_μB": {"PBEsol": 1.2, "r²SCAN": 2.8, "RPBE": 2.0}, "guest's_moment_μB": {"PBEsol": 1.0, "r²SCAN": 2.0, "RPBE": 1.6}, "Bader_charges_and_volumes_in_PBEsol": "Co +0.41 e and 9.7 Å³", "elastic_dipole_eV": {"PBEsol": [-7.6, -7.6, -7.6, 0.0, 0.0, 0.0], "r²SCAN": [-5.5, -5.5, -5.5, 0.0, 0.0, 0.0], "RPBE": [-5.7, -5.7, -5.7, 0.0, 0.0, 0.0]}, "relaxation_volume_Å3": {"PBEsol": -3.2, "r²SCAN": -2.3, "RPBE": -2.7}, "slopes_of_the_formation_energy": {"meV_per_%_of_biaxial_strain": {"(1 1 1)": {"PBEsol": 114, "r²SCAN": 82, "RPBE": 85}}, "meV_per_%_of_strain_under_uniaxial_stress": {"[1 0 0]": {"PBEsol": 33, "r²SCAN": 24, "RPBE": 25}}}, "agreement_of_the_methods": "Each of the defect's volumes and slopes has 3 methods. Of the 3 that aren't close to zero, they agree on every sign, and their range is a median 27% of the largest size.", "series_in_PBEsol": {"hydrostatic_pressure": {"volume_change_%": [-1.5, 0.0, 1.5], "pressure_GPa": [6.04, 0.0, -5.57], "defect": {"change_in_formation_energy_meV": [-121, 0, 108], "mean_distance_from_Co_to_its_12_nearest_Ir_Å": [2.67, 2.685, 2.7]}}, "biaxial_strain_on_(1 1 1)": {"strain_%": [-2.0, -1.0, 0.0, 1.0, 2.0], "stress_GPa": [-19.63, -9.21, 0.0, 8.11, 15.22], "volume_change_per_unit_strain": 1.49, "defect": {"change_in_formation_energy_meV": [-282, -127, 0, 101, 179], "mean_distance_from_Co_to_its_12_nearest_Ir_Å": [2.656, 2.67, 2.685, 2.7, 2.715]}}, "uniaxial_stress_along_[1 0 0]": {"strain_%": [-1.0, 0.0, 1.0], "stress_GPa": [-5.1, 0.0, 4.96], "volume_change_per_unit_strain": 0.43, "defect": {"change_in_formation_energy_meV": [-37, 0, 29], "mean_distance_from_Co_to_its_12_nearest_Ir_Å": [2.681, 2.685, 2.689]}}}, "run_times": ["PBEsol relaxation, in the DFT code (108 atoms): 51 s on 32 vCPUs (AMD EPYC).", "PBEsol relaxation and search for lower states of the perfect supercell, in the DFT code (108 atoms): 84 s on 32 vCPUs (AMD EPYC).", "PBEsol relaxation and search for lower states, in the DFT code (108 atoms): 194 s on 32 vCPUs (AMD EPYC).", "PBEsol relaxations and searches for lower states under strain of the perfect supercell, in the DFT code, 3 runs (108 atoms): 140 to 717 s each on 32 vCPUs (AMD EPYC).", "PBEsol relaxations and searches for lower states under strain, in the DFT code, 3 runs (108 atoms): 302 to 1,001 s each on 32 vCPUs (AMD EPYC).", "r²SCAN relaxation and search for lower states of the perfect supercell, in the DFT code (108 atoms): 157 s on 32 vCPUs (AMD EPYC).", "r²SCAN relaxation and search for lower states, in the DFT code (108 atoms): 250 s on 32 vCPUs (AMD EPYC).", "RPBE relaxation and search for lower states of the perfect supercell, in the DFT code (108 atoms): 80 s on 32 vCPUs (AMD EPYC).", "RPBE relaxation and search for lower states, in the DFT code (108 atoms): 126 s on 32 vCPUs (AMD EPYC)."]}